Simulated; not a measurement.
{"formula": "Hf2Zr2C3", "space_group": "C2/m", "property": "phonon-limited electrical resistivity", "method": {"name": "Harmonic phonons and their coupling to the electrons by linear response in PBEsol, with spin–orbit coupling, and then the Boltzmann equation, whose result our own script scales to the converged plasma energy", "program": "dft", "known_error": "In our tests on 16 heavy metals it gave 0.6 to 1.3 times the measured resistivities, and typically 0.85 times."}, "notes": ["The mesh of phonons stands for a supercell 11 Å wide. The electrons' smearing of 0.4 eV, with which the phonons were calculated, can hide a weak charge-density wave. For the sums over the Fermi surface, the phonons and their coupling were interpolated onto a much denser mesh.", "The resistivity that is given without an axis is the inverse of the conductivity's mean over directions, the mean free path is a mean too, and the plasma energy a root mean square.", "In our tests on 19 superconductors, which were without spin–orbit coupling, λ in PBEsol missed the value inferred from experiment by a factor of 1.4 on average.", "It's in PBEsol since we don't run r²SCAN's linear response with spin–orbit coupling."], "caution": "Some of these results are doubtful; see the notes after them.", "structure": {"cell": {"a": 10.911, "b": 3.314, "c": 5.735, "beta": 99.52}, "sites": [["Hf", "4i", 0.3741, 0, 0.1098], ["Zr", "4i", 0.1329, 0, 0.3683], ["C", "2a", 0, 0, 0], ["C", "4i", 0.2508, 0, 0.7507]], "relaxed_in": "r²SCAN", "starting_structure": "a calculated one from the Alexandria database"}, "values": {"resistivity_300K_microohm_cm": 22, "principal_resistivity_300K_microohm_cm": [15, 22, 37], "directions_of_principal_resistivity": ["at 1° to a", "along b", "at 8° to c"], "resistivity_rise_300K_percent_per_K": 0.47, "resistivity_77K_microohm_cm": 1.9, "resistivity_of_8nm_wire_along_best_of_three_axes_300K_microohm_cm": 28, "current_weighted_mean_free_path_300K_nm": 8.8, "drude_lifetime_300K_fs": 17, "electronic_thermal_conductivity_by_wiedemann_franz_300K_W_per_m_K": 34, "plasma_energy_eV": 3.6, "principal_plasma_energy_eV": [2.7, 3.5, 4.4], "directions_of_principal_plasma_energy": ["at 9° to c", "along b", "along a"], "root_mean_square_fermi_speed_1e6_m_per_s": 0.46, "states_of_both_spins_at_fermi_level_per_eV_per_atom": 0.35, "electron_phonon_coupling_lambda": 0.3, "transport_electron_phonon_coupling": 0.32, "phonon_energy_below_which_half_of_the_transport_coupling_lies_meV": 29, "phonon_energy_below_which_half_of_the_resistivity_at_77K_lies_meV": 19}, "ground_state": {"method": "r²SCAN", "program": "dft", "energy_above_hull_meV_per_atom": 20, "magnetic_order": "none"}, "notes_on_the_results": {"notes": ["The values aren't for the structure given, but for the one to which it relaxes again in PBEsol without spin–orbit coupling, where its volume is 2.5% smaller.", "In μΩ cm, the resistivity is 1207 times the transport coupling, λ_tr, over the square of the plasma energy in eV, times 0.79 for how fully 300 K excites the phonons, and times 0.94 for the rest: the current favours the states that scatter least, and the bands change within kT of the Fermi level. The rise with temperature and the value at 77 K are by Ziman's formula, which at 77 K lay 10 to 80% above the full Boltzmann equation in our tests.", "The wire is a square one along a, the best of three directions at right angles, whose walls scatter every electron diffusely. Wires in other directions may differ: in our two tests on cubic metals, they gave up to 7% more in NiAl, and about twice as much in ReO₃.", "The mean free path isn't scaled to the converged plasma energy, and its convergence with the mesh for the Fermi surface wasn't checked. With an eighth of the points on the mesh for the Fermi surface, the resistivity comes out within 1%, and the wire's differs by under 1%. The full mesh's density of states is within 3% of the converged one. The phonons' own mesh wasn't refined. At q = (0, 0, 0.5), q = (0.5, 0.5, 0) and q = (1, 0, −0.5) in the reciprocal axes of the cell that is given, where a distortion would double the primitive cell, the phonons are merely interpolated, so an instability there could be missed."]}, "run_times": {"this_property": ["PBEsol single point, 2 runs (7 atoms): 4 s (96 k-points) and 17 s (972 k-points) on 4 vCPUs.", "PBEsol relaxation (7 atoms, 432 k-points, 6 steps): 43 s on 4 vCPUs (Intel Xeon Platinum 8124M).", "PBEsol+SOC DFPT electron–phonon coupling with its ground state, Boltzmann resistivity and Eliashberg equations (7 atoms, 324 k-points, 12-point q-mesh, 6,144-point fine k- and q-mesh): 9.6 h on 60 vCPUs (Intel Xeon).", "Together these used 579 vCPU-hours."]}}